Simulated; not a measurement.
{"formula": "RhAs3", "space_group": "Im-3", "property": "relaxed structure and ground state", "method": {"name": "PBEsol", "program": "dft", "in_general": "The crystal is relaxed with density functional theory in a plane-wave PAW code, using PBEsol, a GGA functional, with spin. DFT starts from a learned potential's guess (PET-MAD or PET-OMat) where that lies near the starting structure, and from the starting structure too where the guess goes far. A few collinear magnetic orders are tried wherever a moment survives, and the relaxation keeps the starting symmetry unless such an order lowers it. All this is at 0 K, for perfectly ordered crystals, without zero-point energy, spin–orbit coupling, a Hubbard U or long-range dispersion forces."}, "structure": {"cell": {"a": 8.455}, "sites": [["Rh", "8c", 0.25, 0.25, 0.25], ["As", "24g", 0, 0.1469, 0.3482]], "relaxed_in": "PBEsol", "starting_structure": "a measured one from the Crystallography Open Database", "before_relaxation": {"space_group": "Im-3", "cell": {"a": 8.451}, "sites": [["Rh", "8c", 0.25, 0.25, 0.25], ["As", "24g", 0, 0.1459, 0.3483]]}}, "values": {"volume_Å3_per_atom": 18.89, "density_g_per_cm3": 7.2, "formation_energy_eV_per_atom": -0.458, "band_gap_eV": 0.0, "magnetic_order": "none"}, "measured": ["Measured at an unlisted temperature: a = 8.451 Å (Acta Chemica Scandinavica A 28, 99, 1974; COD 9015095). The relaxed volume is 0.1% larger. In the measured cell, the relaxed fractional coordinates put every atom within 0.01 Å of its measured place."], "notes_on_the_results": {"notes": ["Relaxed RhAs₃: space group Im-3, 16 atoms in the primitive cell, 18.89 Å³ per atom, 7.20 g/cm³", "Neighbours: Rh has 6 As at 2.43 Å [RhAs₆ octahedron, angles 84 to 96°]. As has 2 Rh at 2.43 Å and 2 As at 2.48 and 2.57 Å.", "Formation energy: −0.458 eV per atom, from fcc Rh (space group Fm-3m) and grey As (space group R-3m).", "Magnetism: no moments survive from a start with parallel spins.", "Band gap (PBEsol): none, or under 0.05 eV, as the valence and conduction bands touch or nearly do. They are at most 0.01 eV apart, and the search goes no further. The density of states at the Fermi level, averaged over about 0.1 eV, is under 0.02 per eV per atom."]}, "run_times": {"this_calculation": ["PBEsol single point, 4 runs (16 atoms): from 5 s (3×3×3 k-mesh, spin-polarised) to 8 s (7×7×7 k-mesh) on 4 vCPUs (AMD EPYC), summing to 25 s.", "PBEsol relaxation (16 atoms, 5×5×5 k-mesh, 5 steps): 9 s on 4 vCPUs (AMD EPYC).", "PBEsol single point with band energies, 2 runs (16 atoms, 6×6×6 k-mesh): 10 s (bands at 16 k-points) and 15 s (bands at 59 k-points) on 4 vCPUs (AMD EPYC).", "PBEsol single point with band energies (16 atoms, 6×6×6 k-mesh, bands at 151 k-points): 22 s on 16 vCPUs (AMD EPYC).", "Together these used 9.8 vCPU-minutes."]}}